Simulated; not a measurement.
{"material": "amorphous As₁₆Ge₉Se₄₆Te₂₉", "family": "selector and phase-change alloys", "design": {"base": "Se", "second": "Ge", "second_percent": 9, "third": "As", "third_percent": 16, "fourth": "Te", "fourth_percent": 29}, "nominal_atomic_percent": {"As": 16.0, "Ge": 9.0, "Se": 46.0, "Te": 29.0}, "method": "One cell of this glass, which learned potentials quenched from the melt and DFT then relaxed. One cell's values scatter about the glass's. The melts were cooled under a load, which was chosen to bring six trial glasses near their measured densities. So fast a quench leaves more disorder than a real glass has, and the composition may really crystallise or unmix. VASP then calculated the cells in r²SCAN+rVV10 at one k-point, without spin. A cell counts as relaxed if no force is over 0.15 eV/Å. A learned potential proposes how the ions follow a strain or a field, and directions in which it slides are pinned. That can leave one cell's modulus a fifth too high. The moduli are Voigt's averages, an upper bound. Neighbours are counted within 0.4 Å of the sum of their covalent radii but not across four-membered rings, and their means are over the atoms. The mean bond length averages each kind of bond's median. The formation energy is from the elements' crystals and molecules, whose runs had their own cutoff and k-meshes, with no correction. The electrons' responses are plain r²SCAN's. The spectrum is of independent electrons on a finer mesh, with the empty bands raised by HSE06's shift. Tauc's line is fitted where α is 100,000 to 400,000 per cm. The index is at 1550 nm, from that spectrum alone. The index leaves out the defects' absorption, below the Tauc gap or under 0.25 eV in r²SCAN. A nearly gapless cell's index can be a fifth from the others'.", "check_against_measurements": {"summary": "Against measurements on chalcogenide films and glasses, this method's mean error, and its root-mean-square error in a change, were: density 3% low and 4% (32 cases, and 1 with no value); Young's modulus 14% low and 20% (32 cases); index 7% high and 11% (18 cases); dielectric constant κ 4% high and 24% (8 cases, and 2 with no value); Tauc gap 22% low and 29% (27 cases). Over amorphous materials of all sorts, they were 1% high and 2% for 50 bond lengths, and 1% high and 13% for 53 coordination numbers. Between like materials the Tauc gap did no better than predicting no change. There were too few cases to judge dielectric constant κ. No formation energy or thermal conductivity was compared.", "properties": {"density": {"bar": "met", "least_change_taken_as_resolved": "10%"}, "Young's modulus": {"bar": "missed, with an error in a change of 20%, against a bar of 13% and 44% for predicting no change", "least_change_taken_as_resolved": "22%"}, "refractive index": {"bar": "missed, with an error in a change of 11%, against a bar of 3.5% and 22% for predicting no change", "least_change_taken_as_resolved": "13%"}, "mean bond length": {"bar": "missed, with an error in a change of 2.7% among films, against a bar of 2% and 22% for predicting no change", "least_change_taken_as_resolved": "4%"}, "mean coordination number": {"bar": "missed, with an error in a change of 13% (15% among films), against a bar of 10% and 69% for predicting no change", "least_change_taken_as_resolved": "17%"}}, "failed": {"Tauc gap, between like materials": "an error in a change of 29%, against a bar of 9% and 24% for predicting no change"}}, "atoms_in_the_cell": {"As": 16, "Ge": 9, "Se": 46, "Te": 29}, "density_g_per_cm3": 4.798, "youngs_modulus_gpa": 15.114, "mean_coordination": 2.38, "mean_bond_length_angstrom": 2.512, "formation_energy_ev_per_atom": -0.023, "refractive_index": 3.194, "tauc_gap_ev": 1.065, "bulk_modulus_gpa": 14.198, "shear_modulus_gpa": 5.714, "hse06_gap_between_levels_at_gamma_ev": 0.302, "failures": ["It gave no response to a field. Its gap in r²SCAN is under 0.25 eV, which is too narrow for a finite field."], "structure_from_the_learned_potential": {"cubic_cell_side_angstrom": 14.819, "positions_angstrom": {"As": [[14.745, 4.363, 1.592], [10.903, 0.657, 13.678], [7.076, 10.386, 10.409], [2.942, 10.414, 3.621], [2.183, 4.478, 5.596], [0.193, 5.166, 9.116], [13.311, 3.798, 4.976], [11.477, 9.212, 0.846], [7.512, 4.414, 4.976], [1.4, 10.997, 9.28], [1.312, 13.018, 5.807], [6.018, 3.062, 13.397], [11.057, 14.781, 6.583], [8.886, 7.326, 1.16], [8.965, 6.205, 8.433], [10.905, 10.417, 5.856]], "Ge": [[12.892, 12.712, 0.045], [5.336, 1.356, 9.838], [2.442, 2.425, 9.938], [12.343, 13.023, 3.746], [13.203, 9.745, 8.398], [8.647, 12.847, 11.82], [12.125, 6.687, 9.875], [10.407, 3.11, 6.883], [3.126, 7.342, 4.635]], "Se": [[4.776, 8.897, 3.9], [12.808, 14.121, 12.971], [12.203, 14.23, 1.726], [9.882, 6.554, 10.659], [9.214, 10.534, 11.566], [0.834, 13.057, 8.176], [4.207, 4.44, 12.515], [12.433, 11.669, 7.243], [13.06, 14.73, 5.214], [10.344, 1.4, 11.478], [9.372, 9.527, 2.038], [12.032, 1.724, 7.939], [11.285, 4.992, 5.773], [8.662, 3.783, 8.36], [13.873, 11.208, 3.409], [3.061, 6.481, 6.834], [9.607, 1.48, 5.357], [12.89, 10.198, 10.703], [1.277, 8.726, 4.149], [14.802, 5.563, 5.657], [4.596, 10.74, 0.254], [6.352, 12.532, 11.321], [0.254, 11.787, 0.366], [4.471, 2.068, 0.102], [3.216, 13.769, 1.88], [4.534, 3.58, 9.492], [6.467, 1.201, 11.905], [4.3, 7.456, 11.62], [10.217, 12.201, 4.378], [3.267, 11.569, 5.808], [6.556, 6.406, 5.901], [14.562, 6.673, 0.897], [6.653, 7.594, 0.285], [10.25, 7.882, 14.018], [0.917, 3.049, 8.192], [0.625, 9.281, 7.85], [12.756, 4.448, 9.591], [3.852, 9.748, 11.366], [0.964, 5.192, 11.406], [6.708, 6.698, 9.086], [3.277, 0.187, 9.592], [12.074, 7.777, 7.73], [3.124, 5.308, 3.461], [12.65, 4.534, 2.759], [6.968, 0.307, 8.466], [11.419, 11.023, 14.109]], "Te": [[6.682, 9.911, 13.965], [6.685, 4.73, 2.436], [2.028, 7.347, 14.709], [9.339, 4.14, 13.861], [3.358, 4.888, 0.156], [3.919, 10.345, 8.827], [10.215, 14.066, 10.125], [1.123, 12.254, 12.844], [5.743, 11.847, 2.327], [2.327, 14.753, 13.165], [2.453, 0.609, 5.878], [5.537, 2.983, 5.925], [6.836, 7.114, 11.666], [11.863, 5.284, 14.077], [7.047, 10.383, 6.144], [8.592, 2.964, 1.426], [6.773, 13.911, 4.703], [5.454, 13.529, 7.075], [8.884, 13.847, 14.192], [13.775, 7.921, 11.484], [8.269, 8.144, 4.997], [1.498, 0.654, 1.034], [5.567, 14.45, 0.954], [13.561, 3.024, 14.418], [1.171, 1.911, 3.861], [12.645, 9.15, 4.32], [0.962, 2.641, 12.136], [5.774, 1.442, 3.591], [8.667, 10.9, 8.329]]}}, "structure_relaxed_by_dft": {"cubic_cell_side_angstrom": 14.704, "positions_angstrom": {"As": [[14.586, 4.502, 1.672], [11.115, 0.675, 13.529], [7.271, 10.48, 10.399], [2.94, 10.358, 3.599], [2.131, 4.336, 5.436], [0.179, 5.056, 8.979], [13.101, 3.86, 4.856], [11.372, 8.993, 0.795], [7.255, 4.473, 4.887], [1.388, 11.044, 9.225], [1.355, 13.077, 5.694], [5.866, 2.974, 13.356], [11.028, 14.696, 6.582], [8.812, 6.659, 0.983], [8.789, 6.19, 8.447], [10.838, 10.351, 5.516]], "Ge": [[12.507, 12.496, 0.171], [5.411, 1.419, 9.674], [2.407, 2.284, 9.714], [12.396, 13.116, 3.703], [13.121, 9.614, 8.219], [8.62, 13.044, 11.79], [11.999, 6.673, 9.766], [10.265, 3.146, 6.916], [3.115, 7.294, 4.681]], "Se": [[4.785, 8.869, 4.017], [12.55, 13.567, 12.768], [12.315, 14.338, 1.693], [9.769, 6.788, 10.581], [9.264, 10.728, 11.764], [0.751, 13.043, 8.069], [4.224, 4.478, 12.306], [12.38, 11.488, 6.954], [13.034, 0.103, 5.216], [10.725, 1.515, 11.324], [9.759, 8.403, 2.492], [11.978, 1.818, 7.899], [11.078, 5.022, 5.737], [8.594, 3.737, 8.503], [14.014, 11.336, 3.63], [3.032, 6.426, 6.842], [9.503, 1.473, 5.406], [12.632, 10.158, 10.473], [1.289, 8.691, 4.096], [14.686, 5.546, 5.562], [4.84, 10.676, 0.156], [6.361, 12.607, 11.181], [14.539, 11.22, 0.393], [4.091, 1.726, 14.352], [3.167, 13.448, 1.784], [4.413, 3.571, 9.295], [6.814, 1.622, 11.564], [4.141, 7.646, 11.696], [10.224, 12.311, 4.275], [3.236, 11.543, 5.783], [6.318, 6.427, 5.93], [14.475, 6.761, 0.812], [6.521, 7.359, 0.633], [9.867, 7.786, 13.824], [0.875, 2.947, 7.975], [0.718, 9.216, 7.869], [12.613, 4.411, 9.612], [4.031, 9.975, 11.396], [1.068, 4.998, 11.242], [6.554, 6.742, 9.182], [3.434, 0.101, 9.577], [12.075, 7.612, 7.549], [3.087, 5.32, 3.372], [12.427, 4.748, 2.698], [6.997, 0.425, 8.225], [10.519, 11.207, 0.466]], "Te": [[6.973, 9.608, 14.113], [6.386, 4.555, 2.333], [2.132, 7.328, 14.597], [9.328, 3.739, 13.812], [3.226, 4.764, 0.021], [3.936, 10.436, 8.854], [10.162, 14.131, 9.961], [0.616, 11.431, 12.709], [6.004, 11.788, 2.317], [1.997, 13.92, 12.811], [2.553, 0.722, 5.797], [5.36, 2.937, 5.837], [6.662, 7.111, 11.76], [11.726, 5.16, 13.844], [7.033, 10.41, 6.296], [8.459, 2.83, 1.572], [6.765, 13.756, 4.61], [5.434, 13.431, 7.028], [8.784, 14.196, 14.091], [13.57, 7.964, 11.405], [8.33, 8.027, 5.525], [1.327, 0.057, 0.635], [5.449, 14.309, 0.845], [13.602, 3.13, 14.308], [1.322, 2.064, 3.713], [12.499, 9.276, 3.711], [0.961, 2.48, 11.881], [5.728, 1.39, 3.459], [8.797, 11.032, 8.332]]}}, "run_times": ["melt and quench on a learned NEP in LAMMPS, and an anneal on PET-MAD-S 1.6, 6 runs (100 atoms): 951 to 1,105 s each on 4 vCPUs (AMD EPYC).", "r²SCAN+rVV10 relaxation in VASP, 6 runs (100 atoms): 941 to 2,467 s each on 16 vCPUs (AMD EPYC, Intel Xeon).", "r²SCAN response to a field in VASP, with no result, 2 runs: 71 to 138 s each on 16 vCPUs (AMD EPYC, Intel Xeon).", "r²SCAN+rVV10 elastic constants in VASP, 6 runs (100 atoms): 638 to 1,170 s each on 16 vCPUs (AMD EPYC, Intel Xeon).", "HSE06 levels in VASP, 4 runs (100 atoms): 174 to 357 s each on 16 vCPUs (AMD EPYC).", "r²SCAN optical spectrum in VASP, 4 runs (100 atoms): 460 to 1,349 s each on 16 vCPUs (AMD EPYC, Intel Xeon).", "r²SCAN response to a field in VASP, 2 runs (100 atoms): 3,323 to 3,594 s each on 16 vCPUs (AMD EPYC).", "r²SCAN+rVV10 force constants in VASP, 2 runs (100 atoms): 645 to 959 s each on 16 vCPUs (AMD EPYC, Intel Xeon)."]}